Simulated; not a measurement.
{"formula": "Rb3LiU3S8", "space_group": "R-3m", "property": "effective masses", "method": {"name": "r²SCAN+rVV10 without spin–orbit coupling or phonons, as the bare bands' conductivity masses, averaged over each edge's carriers at 300 K", "program": "The DFT code and BoltzTraP2 26.3.1"}, "notes": ["A carrier's mass is the harmonic mean over directions.", "The distance to the next band is the least at one k-point, among the states within 0.1 eV of the edge.", "A density-of-states mass is that of one band with both spins which would hold as many carriers.", "Spin–orbit coupling splits a degenerate valence top, and can make the holes' density-of-states mass lighter.", "The moments are held in their order, which a real crystal may have lost at 300 K. Another order, even of nearly the same energy, can halve or double a heavy mass.", "Values are capped at 50 mₑ. A heavier mass is only rough, and the interpolation's noise can make it far too light.", "In reality an actinide's 5f bands are much changed by spin–orbit coupling and by correlation, which are left out, so the figures for any edge that is made of them are only a rough guide.", "Coordinates of k are in the reciprocal axes of the conventional cell.", "The remaining notes are on the crystal's structure and ground state.", "A partly filled 5f shell has several states in r²SCAN, and a calculation can end in one that is up to 0.1 eV per atom above the lowest, with another gap and another ranking of the magnetic orders.", "The ground state's moments on uranium are the spins alone, without the orbital moments that spin–orbit coupling brings. The real moments on uranium, and their order, may be quite different, or they may vanish.", "r²SCAN puts the filled 5f levels of uranium too high and the empty ones too low, so the real gap may be much wider than r²SCAN's.", "r²SCAN+rVV10 can choose the wrong magnetic order, or give one to a crystal that really has none."], "caution": "Some of these results are doubtful; see the notes after them.", "structure": {"cell": {"a": 8.057, "c": 22.827}, "sites": [["Rb", "9d", 0.5, 0, 0.5], ["Li", "3a", 0, 0, 0], ["U", "9e", 0.5, 0, 0], ["S", "6c", 0, 0, 0.268], ["S", "18h", 0.1604, 0.8396, 0.6045]], "relaxed_in": "r²SCAN+rVV10", "starting_structure": "a calculated one from the Alexandria database"}, "values": {"electron_mass_mₑ": 4.5, "electron_masses_by_direction_mₑ": {"in the ab plane": 3.0, "along c": "over 50"}, "electron_density_of_states_mass_mₑ": 6.4, "effective_density_of_conduction_states_at_300_K_per_cm3": 4.1e+20, "conduction_bottom_at": "near k = (0.32, 0.35, 0.07)", "distance_to_the_next_conduction_band_of_its_spin_eV": 0.02, "distance_to_the_conduction_bottom_of_the_other_spin_eV": 0.91, "hole_mass_mₑ": 8.6, "hole_masses_by_direction_mₑ": {"in the ab plane": 5.8, "along c": "over 50"}, "hole_density_of_states_mass_mₑ": 8.1, "effective_density_of_valence_states_at_300_K_per_cm3": 5.8e+20, "valence_top_at": "Γ", "distance_to_the_next_valence_band_of_its_spin_eV": 0.0, "distance_to_the_valence_top_of_the_other_spin_eV": 1.43}, "ground_state": {"method": "r²SCAN+rVV10", "program": "dft", "energy_above_hull_meV_per_atom": 36, "magnetic_order": "ferromagnetic", "kind_of_order_is_decided_in_this_method": false}, "notes_on_the_results": {"notes": ["Electrons, whose edge lies at a point near k = (0.32, 0.35, 0.07): 2.97 mₑ in the ab plane and 1700 along c, with a harmonic mean of 4.46. Their density-of-states mass, that of one band with both spins which would hold as many carriers as all their valleys do, is 6.45 mₑ. At the edge's own wavevector, the next band of its spin lies 0.16 eV higher. Among the states within 0.1 eV of the edge, that vertical distance falls to about 0.02 eV. The other spin's edge lies about 0.91 eV higher.", "Holes, whose edge lies at Γ: 5.75 mₑ in the ab plane and 460 along c, with a harmonic mean of 8.57. Their density-of-states mass, that of one band with both spins which would hold as many carriers as all their valleys do, is 8.07 mₑ. Two bands of one spin meet at the edge, to within 5 meV. The other spin's edge lies about 1.43 eV lower.", "HSE06 puts the conduction bottom near k = (0.25, 0, 1), so the electrons' masses may differ from these.", "The gap of these bands, 0.51 eV, is well under HSE06's, 2.36, so their edges may be other states than the real ones, or have other shapes.", "The remaining notes are on the crystal's structure and ground state.", "The magnetic order is undecided, since the lowest states are too close to rank with confidence."], "on_the_method": {"known_error": "We have no test on magnets or on bands as narrow as its electrons' and holes', whose masses depend strongly on the functional, and whose real carriers often hop as small polarons."}}, "run_times": {"this_property": ["r²SCAN+rVV10 single point with band energies, 6 runs (15 atoms, 100 k-points, spin-polarised): from 20 s (bands at 19 k-points) to 2.1 min (bands at 320 k-points) on 16 vCPUs (Intel Xeon), summing to 6.9 min.", "BoltzTraP2, band interpolation and Boltzmann transport (15 atoms, 11 bands, 376 irreducible k-points): 4 s on 4 vCPUs (AMD EPYC).", "Together these used 1.8 vCPU-hours."]}}